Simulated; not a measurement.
{"formula": "LiBr", "space_group": "Fm-3m", "property": "the band gap in LAK, TASK, mTASK or HLE17, semilocal stand-ins for a hybrid", "method": {"name": "a meta-GGA made for gaps, starting from the crystal as relaxed in r²SCAN", "program": "VASP 6.6.1", "settings": {"functional": "HLE17"}, "run_in": "HLE17", "in_general": "Each meta-GGA is self-consistent on the ground state's structure and magnetic order, without spin–orbit coupling. In our tests against measured gaps, mean errors for s–p semiconductors and wide-gap insulators were: TASK +0.1 and −0.5 eV, mTASK +0.4 and +0.5, LAK −0.2 and −2.4, HLE17 −0.3 and −1.7, and r²SCAN −0.6 and −2.5. All were low for oxides with empty d shells, and TASK averaged −0.7 in oxides and fluorides. VASP gives the levels, and our own scripts find the band edges. Any check in GPAW calls Libxc through a wrapper of our own for LAK and HLE17, and makes some of its PAW files afresh.", "caveats": ["HLE17's authors scaled its exchange and correlation empirically, partly to match semiconductors' measured band gaps, and this crystal may have been among those used."]}, "structure": {"cell": {"a": 5.481}, "sites": [["Li", "4a", 0, 0, 0], ["Br", "4b", 0.5, 0.5, 0.5]], "relaxed_in": "r²SCAN", "starting_structure": "a measured one from the Crystallography Open Database"}, "values": {"band_gap_in_HLE17_in_eV": 6.25, "excess_of_the_least_direct_gap_over_the_band_gap_in_HLE17_in_eV": 0}, "notes_on_the_results": {"notes": ["Band gap in HLE17, by VASP, on the structure that r²SCAN gave: 6.25 eV, direct, at Γ.", "Band gap in r²SCAN itself, by our DFT code in the ground state: 5.87 eV, direct, at Γ."]}, "run_times": {"this_calculation": ["VASP, HLE17 ground state and band-edge search (2 atoms, 6×6×6 k-mesh): 33 s on 16 vCPUs (AMD EPYC)."]}}